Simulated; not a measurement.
{"formula": "LiYSe2", "space_group": "R-3m", "property": "phonon spectrum", "method": {"name": "harmonic phonons by finite displacements in r²SCAN", "program": "The DFT code for the forces and phonopy 4.13 for the interpolation, with our own scripts for the force constants and sums", "known_error": "In our tests of r²SCAN on insulators without moments, the highest optical frequency at Γ, without any longitudinal shift, was typically 1.3% from the measured one (91 crystals) and the entropy at 298 K 1.2% (62), with nine in ten within about 6 and 4%, but one soft polar mode was 30% too low."}, "notes": ["The force constants are from frozen waves at 8 distinct wavevectors, on a superlattice that is at least 16 Å across.", "The LO–TO splitting is from Born charges and ε∞ found by perturbation theory with r²SCAN.", "The optical frequencies at Γ are without the shift of the longitudinal modes.", "The sums over the modes are given whether or not the crystal survives to each temperature, and leave out anharmonicity and thermal expansion.", "An instability between the calculated wavevectors could be missed, as could a weak one to a uniform strain.", "The Debye temperature is that of a Debye spectrum with the same mean frequency, and can lie far from the usual one, which rests on the sound waves.", "The dispersion's lines are in the reciprocal axes of the conventional cell, and run from Γ up to the wave that doubles the primitive cell. A point with * is interpolated, which is least sure for the lowest branches, and can make a real mode imaginary. At ζ = 0 the longitudinal modes have their shift for that direction.", "Wavevectors q are in the reciprocal axes of the conventional cell.", "The remaining notes are on the crystal's structure and ground state.", "The gap in r²SCAN is typically 20 to 30% too narrow, by our tests."], "caution": "The crystal's structure or ground state is in some doubt; see the notes after the results.", "values": {"has_imaginary_modes": false, "highest_frequency_cm-1": 314, "optical_frequencies_at_gamma_cm-1": [128, 128, 137, 137, 155, 155, 160, 170, 268], "highest_longitudinal_frequency_at_gamma_cm-1": 313, "frequencies_at_zone_boundary_cm-1": {"q = (0, 0, 3/2)": [35, 35, 70, 111, 111, 150, 150, 154, 154, 154, 243, 314], "q = (0, 1/2, 1)": [69, 86, 119, 127, 128, 143, 158, 158, 170, 172, 172, 269], "q = (1/2, 0, 1/2)": [83, 84, 121, 127, 141, 150, 152, 166, 168, 172, 212, 215]}, "dispersion_cm-1": {"(ζ, 0, 0)": {"ζ = 0": [0, 0, 0, 128, 128, 137, 137, 155, 160, 170, 268, 273], "ζ = 3/8*": [73, 77, 119, 125, 137, 150, 155, 159, 165, 168, 197, 253], "ζ = 3/4": [56, 65, 95, 124, 138, 141, 158, 159, 159, 166, 215, 240], "ζ = 9/8*": [42, 53, 65, 114, 125, 146, 147, 153, 158, 164, 240, 287], "ζ = 3/2": [69, 86, 119, 127, 128, 143, 158, 158, 170, 172, 172, 269]}, "(ζ, ζ, 0)": {"ζ = 0": [0, 0, 0, 128, 128, 137, 137, 155, 160, 170, 268, 273], "ζ = 1/6*": [57, 73, 103, 130, 132, 147, 150, 158, 167, 169, 213, 257], "ζ = 1/4": [77, 102, 117, 127, 140, 156, 159, 164, 165, 170, 188, 234], "ζ = 1/3*": [77, 116, 116, 133, 137, 157, 159, 163, 170, 175, 207, 208], "ζ = 1/2": [69, 86, 119, 127, 128, 143, 158, 158, 170, 172, 172, 269]}, "(0, 0, ζ)": {"ζ = 0": [0, 0, 0, 128, 128, 137, 137, 155, 155, 170, 242, 313], "ζ = 3/8*": [13, 13, 26, 123, 123, 142, 142, 154, 154, 168, 242, 313], "ζ = 3/4*": [24, 24, 48, 117, 117, 148, 148, 153, 153, 162, 243, 314], "ζ = 9/8*": [32, 32, 64, 113, 113, 150, 150, 154, 154, 156, 243, 314], "ζ = 3/2": [35, 35, 70, 111, 111, 150, 150, 154, 154, 154, 243, 314]}}, "density_of_states": {"bin_width_cm-1": 20, "percent_of_modes": [0, 1, 4, 8, 5, 8, 15, 21, 22, 3, 4, 4, 3, 2, 0, 0]}, "mean_frequency_cm-1": 147, "mean_frequency_by_element_cm-1": {"Li": 177, "Y": 143, "Se": 133}, "debye_temperature_of_the_mean_frequency_K": 281, "widest_gap_cm-1": 0, "zero_point_energy_meV_per_atom": 27.3, "vibrational_free_energy_meV_per_atom": {"50 K": 27, "100 K": 23, "200 K": 2, "298 K": -30, "600 K": -172, "1000 K": -420}, "vibrational_entropy_J_per_K_mol_atoms": {"50 K": 3.6, "100 K": 12.5, "200 K": 26.6, "298 K": 35.9, "600 K": 52.9, "1000 K": 65.6}, "isochoric_heat_capacity_J_per_K_mol_atoms": {"50 K": 8.0, "100 K": 17.3, "200 K": 22.6, "298 K": 23.8, "600 K": 24.7, "1000 K": 24.8}, "isochoric_specific_heat_at_298_K_J_per_g_K": 0.376, "mean_on_site_force_constant_N_per_m": {"Li": 14, "Y": 126, "Se": 90}, "rms_displacement_along_one_axis_at_298_K_Å": {"Li": 0.203, "Y": 0.094, "Se": 0.095}, "rms_displacement_along_one_axis_at_0_K_Å": {"Li": 0.121, "Y": 0.041, "Se": 0.043}, "rms_displacement_by_axis_at_298_K_Å": {"Li": {"c": 0.187, "perpendicular to c": 0.211}, "Y": {"c": 0.109, "perpendicular to c": 0.086}, "Se": {"c": 0.096, "perpendicular to c": 0.094}}}, "structure": {"cell": {"a": 4.063, "c": 19.479}, "sites": [["Li", "3a", 0, 0, 0], ["Y", "3b", 0, 0, 0.5], ["Se", "6c", 0, 0, 0.2506]], "relaxed_in": "r²SCAN", "starting_structure": "a calculated one from the Materials Project"}, "ground_state": {"method": "r²SCAN", "program": "dft", "energy_above_hull_meV_per_atom": 0, "magnetic_order": "none"}, "notes_on_the_results": {"notes": ["The zone's boundary is listed only where a wave doubles the cell. The softest mode there has 60% of its kinetic energy on Se and 40% on Y, and moves the atoms mostly perpendicular to c.", "The spectrum has no gap wider than 6 cm⁻¹.", "The remaining notes are on the crystal's structure and ground state.", "Learned potentials relaxed some other structures of this formula and put them higher, and DFT didn't calculate them, so one may still be lower."]}, "run_times": {"this_property": ["r²SCAN single point, 19 runs: from 8 s (4 atoms, 256 k-points) to 30 s (8 atoms, 128 k-points) on 4 vCPUs, summing to 7.0 min.", "r²SCAN single point, 15 runs (16 atoms, 64 k-points): 13 to 28 s each on 16 vCPUs (AMD EPYC), summing to 4.7 min.", "r²SCAN DFPT permittivity and Born charges with their ground state (4 atoms, 108 k-points, further k-points of its own for the field's response): 23 s on 4 vCPUs (AMD EPYC).", "phonopy, phonon spectrum and thermal properties from given force constants (4 atoms): 1 s on 4 vCPUs (Intel Xeon).", "phonopy, phonon density of states from given force constants (4 atoms): 1 s on 4 vCPUs (Intel Xeon).", "phonopy, phonon dispersion from given force constants (4 atoms): 1 s on 4 vCPUs (Intel Xeon).", "Together these used 1.8 vCPU-hours."]}}